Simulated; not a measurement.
{"formula": "CrPd3H", "space_group": "Pm-3m", "property": "plasma frequency and Fermi velocity", "method": {"name": "r²SCAN", "program": "The DFT code and BoltzTraP2 26.3.1", "known_error": "In our tests on 28 metals, its plasma frequencies missed the measured ones by 13% in the median and were mostly too high, most of all in the magnets Fe and FeSn, at 1.7 and 2.6 times the measured."}, "notes": ["BoltzTraP2 interpolated the bands from 165 irreducible k-points. The sums over the Fermi surface are at 300 K, without spin–orbit coupling. The plasma frequency is Drude's, unscreened. All electrons are taken to have one mean free path λ, which isn't calculated. Correlations that make electrons heavier are left out.", "These are the figures of the magnetic order that is given, and can change much with that order.", "The remaining notes are on the crystal's structure and ground state.", "r²SCAN can give a metal moments that are too large, or that the real one lacks, and can choose the wrong order."], "values": {"plasma_frequency_eV": 4.22, "rms_fermi_velocity_1e5_m_per_s": 3.64, "resistivity_times_mean_free_path_1e-16_ohm_m2": 12.3}, "structure": {"cell": {"a": 3.959}, "sites": [["Cr", "1a", 0, 0, 0], ["Pd", "3c", 0, 0.5, 0.5], ["H", "1b", 0.5, 0.5, 0.5]], "relaxed_in": "r²SCAN", "starting_structure": "a calculated one from the Alexandria database"}, "ground_state": {"method": "r²SCAN", "program": "dft", "energy_above_hull_meV_per_atom": 0, "magnetic_order": "antiferromagnetic"}, "notes_on_the_results": {"notes": ["On their own k-mesh, these sums have 0.64 states per eV and atom at the Fermi level."]}, "run_times": {"this_property": ["r²SCAN single point with band energies (10 atoms, 9×9×9 k-mesh, bands at 35 k-points, spin-polarised): 27 s on 4 vCPUs (Intel Xeon).", "r²SCAN single point with band energies, 4 runs (10 atoms, 9×9×9 k-mesh, spin-polarised): from 8 s (bands at 72 k-points) to 24 s (bands at 320 k-points) on 16 vCPUs (Intel Xeon), summing to 73 s.", "BoltzTraP2, band interpolation and Boltzmann transport, 3 runs (10 atoms, 28 bands): from 17 s (165 irreducible k-points) to 20 s (72 irreducible k-points) on 4 vCPUs (AMD EPYC), summing to 56 s.", "Together these used 25 vCPU-minutes."]}}